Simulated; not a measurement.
{"formula": "KNp(SO4)2", "space_group": "P-1", "property": "infrared spectrum", "method": {"name": "r²SCAN, from the harmonic vibrations at Γ and the Born charges, with those charges from Berry phases, and with the electronic permittivity in HSE06", "program": "dft", "known_error": "In our tests of r²SCAN on 200 measured infrared and Raman lines of 41 crystals, half of the frequencies were within 1.6% and nine in ten within 7%, soft ones worst, but no intensity was compared with a measurement; none of those tests was on a magnet."}, "notes": ["In our tests HSE06's electronic permittivity was 5% below the measured one in MnO, and 7 to 25% below PBEsol+U's in four oxides.", "By symmetry, the optical modes are 36Ag, seen in Raman spectra alone; and 33Au, seen in infrared spectra alone.", "Only a few kinds of bond are examined in naming a mode's motion, so it may also stretch others.", "The lines are at their harmonic, transverse frequencies. Stability away from Γ wasn't calculated. Intensities are areas, averaged over directions and for a mole of the formula as it's written. A relative one has the largest as 100, and is null where symmetry forbids the line. Only the main shares of the kinetic energy are given.", "The values leave out spin–orbit coupling.", "The remaining notes are on the crystal's structure and ground state.", "A partly filled 5f shell has several states in r²SCAN, and a calculation can end in one that is up to 0.1 eV per atom above the lowest, with another gap and another ranking of the magnetic orders.", "The ground state's moments on neptunium are the spins alone, without the orbital moments that spin–orbit coupling brings. The real moments on neptunium, and their order, may be quite different, or they may vanish.", "r²SCAN puts the filled 5f levels of neptunium too high and the empty ones too low, so the real gap may be much wider than r²SCAN's, as it was by 1.5 to 2 eV in our tests of three dioxides.", "With spin–orbit coupling a gap in r²SCAN is usually too narrow, so it needn't be nearer the real one than the gap without.", "r²SCAN can choose the wrong magnetic order, or give one to a crystal that really has none."], "caution": "The crystal's structure or ground state is in some doubt; see the notes after the results.", "values": {"infrared_active_lines": 33, "strongest_line_cm-1": 1146, "its_intensity_km_per_mol": 2043, "total_intensity_km_per_mol": 7728, "highest_polar_longitudinal_frequency_cm-1": 1256, "lines": [{"frequency_cm-1": 68, "symmetry": "Ag", "relative_intensity": null, "raman_active": true, "kinetic_energy": "Np 77%"}, {"frequency_cm-1": 70, "symmetry": "Ag", "relative_intensity": null, "raman_active": true, "kinetic_energy": "Np 84%"}, {"frequency_cm-1": 85, "symmetry": "Ag", "relative_intensity": null, "raman_active": true, "kinetic_energy": "Np 61%, O 19%"}, {"frequency_cm-1": 91, "symmetry": "Au", "relative_intensity": 0, "raman_active": false, "kinetic_energy": "K 78%"}, {"frequency_cm-1": 94, "symmetry": "Ag", "relative_intensity": null, "raman_active": true, "kinetic_energy": "K 69%, O 17%"}, {"frequency_cm-1": 104, "symmetry": "Au", "relative_intensity": 2, "raman_active": false, "kinetic_energy": "O 55%, S 20%, K 16%", "motion": "shifts SO₄ groups"}, {"frequency_cm-1": 108, "symmetry": "Au", "relative_intensity": 4, "raman_active": false, "kinetic_energy": "O 57%, Np 24%"}, {"frequency_cm-1": 115, "symmetry": "Ag", "relative_intensity": null, "raman_active": true, "kinetic_energy": "K 42%, O 42%"}, {"frequency_cm-1": 115, "symmetry": "Au", "relative_intensity": 5, "raman_active": false, "kinetic_energy": "Np 37%, O 30%, K 23%"}, {"frequency_cm-1": 127, "symmetry": "Au", "relative_intensity": 0, "raman_active": false, "kinetic_energy": "O 71%, S 22%", "motion": "shifts SO₄ groups"}, {"frequency_cm-1": 130, "symmetry": "Ag", "relative_intensity": null, "raman_active": true, "kinetic_energy": "O 63%, K 19%"}, {"frequency_cm-1": 143, "symmetry": "Au", "relative_intensity": 4, "raman_active": false, "kinetic_energy": "O 61%, K 30%"}, {"frequency_cm-1": 148, "symmetry": "Au", "relative_intensity": 3, "raman_active": false, "kinetic_energy": "O 52%, Np 24%, K 16%"}, {"frequency_cm-1": 150, "symmetry": "Ag", "relative_intensity": null, "raman_active": true, "kinetic_energy": "O 77%", "motion": "turns SO₄ groups"}, {"frequency_cm-1": 153, "symmetry": "Ag", "relative_intensity": null, "raman_active": true, "kinetic_energy": "O 54%, K 30%"}, {"frequency_cm-1": 155, "symmetry": "Ag", "relative_intensity": null, "raman_active": true, "kinetic_energy": "O 58%, S 23%", "motion": "shifts SO₄ groups"}, {"frequency_cm-1": 160, "symmetry": "Au", "relative_intensity": 7, "raman_active": false, "kinetic_energy": "O 69%, Np 19%"}, {"frequency_cm-1": 165, "symmetry": "Au", "relative_intensity": 5, "raman_active": false, "kinetic_energy": "K 56%, O 36%"}, {"frequency_cm-1": 167, "symmetry": "Ag", "relative_intensity": null, "raman_active": true, "kinetic_energy": "O 67%, S 17%"}, {"frequency_cm-1": 176, "symmetry": "Ag", "relative_intensity": null, "raman_active": true, "kinetic_energy": "O 58%, K 21%, S 18%"}, {"frequency_cm-1": 189, "symmetry": "Ag", "relative_intensity": null, "raman_active": true, "kinetic_energy": "O 78%, S 18%", "motion": "shifts SO₄ groups"}, {"frequency_cm-1": 192, "symmetry": "Au", "relative_intensity": 3, "raman_active": false, "kinetic_energy": "O 67%, K 24%"}, {"frequency_cm-1": 194, "symmetry": "Ag", "relative_intensity": null, "raman_active": true, "kinetic_energy": "O 70%, S 22%", "motion": "shifts SO₄ groups"}, {"frequency_cm-1": 196, "symmetry": "Ag", "relative_intensity": null, "raman_active": true, "kinetic_energy": "O 56%, K 25%"}, {"frequency_cm-1": 202, "symmetry": "Au", "relative_intensity": 4, "raman_active": false, "kinetic_energy": "O 87%", "motion": "turns SO₄ groups"}, {"frequency_cm-1": 205, "symmetry": "Ag", "relative_intensity": null, "raman_active": true, "kinetic_energy": "O 81%", "motion": "turns SO₄ groups"}, {"frequency_cm-1": 207, "symmetry": "Au", "relative_intensity": 3, "raman_active": false, "kinetic_energy": "O 79%"}, {"frequency_cm-1": 209, "symmetry": "Ag", "relative_intensity": null, "raman_active": true, "kinetic_energy": "O 61%, S 22%, K 16%", "motion": "shifts SO₄ groups"}, {"frequency_cm-1": 213, "symmetry": "Au", "relative_intensity": 2, "raman_active": false, "kinetic_energy": "O 78%, S 19%"}, {"frequency_cm-1": 220, "symmetry": "Au", "relative_intensity": 2, "raman_active": false, "kinetic_energy": "O 92%", "motion": "turns SO₄ groups"}, {"frequency_cm-1": 228, "symmetry": "Ag", "relative_intensity": null, "raman_active": true, "kinetic_energy": "O 84%", "motion": "turns SO₄ groups"}, {"frequency_cm-1": 239, "symmetry": "Ag", "relative_intensity": null, "raman_active": true, "kinetic_energy": "O 92%", "motion": "turns SO₄ groups"}, {"frequency_cm-1": 250, "symmetry": "Au", "relative_intensity": 1, "raman_active": false, "kinetic_energy": "O 85%", "motion": "turns SO₄ groups"}, {"frequency_cm-1": 429, "symmetry": "Ag", "relative_intensity": null, "raman_active": true, "kinetic_energy": "O 99%", "motion": "bends SO₄ groups"}, {"frequency_cm-1": 429, "symmetry": "Au", "relative_intensity": 1, "raman_active": false, "kinetic_energy": "O 100%", "motion": "bends SO₄ groups"}, {"frequency_cm-1": 435, "symmetry": "Ag", "relative_intensity": null, "raman_active": true, "kinetic_energy": "O 100%", "motion": "bends SO₄ groups"}, {"frequency_cm-1": 454, "symmetry": "Au", "relative_intensity": 0, "raman_active": false, "kinetic_energy": "O 100%", "motion": "bends SO₄ groups"}, {"frequency_cm-1": 467, "symmetry": "Ag", "relative_intensity": null, "raman_active": true, "kinetic_energy": "O 99%", "motion": "bends SO₄ groups"}, {"frequency_cm-1": 470, "symmetry": "Ag", "relative_intensity": null, "raman_active": true, "kinetic_energy": "O 99%", "motion": "bends SO₄ groups"}, {"frequency_cm-1": 473, "symmetry": "Au", "relative_intensity": 0, "raman_active": false, "kinetic_energy": "O 99%", "motion": "bends SO₄ groups"}, {"frequency_cm-1": 487, "symmetry": "Au", "relative_intensity": 0, "raman_active": false, "kinetic_energy": "O 98%", "motion": "bends SO₄ groups"}, {"frequency_cm-1": 583, "symmetry": "Au", "relative_intensity": 4, "raman_active": false, "kinetic_energy": "O 75%, S 25%", "motion": "bends SO₄ groups"}, {"frequency_cm-1": 591, "symmetry": "Ag", "relative_intensity": null, "raman_active": true, "kinetic_energy": "O 77%, S 23%", "motion": "bends SO₄ groups"}, {"frequency_cm-1": 593, "symmetry": "Au", "relative_intensity": 8, "raman_active": false, "kinetic_energy": "O 76%, S 24%", "motion": "bends SO₄ groups"}, {"frequency_cm-1": 596, "symmetry": "Au", "relative_intensity": 2, "raman_active": false, "kinetic_energy": "O 78%, S 22%", "motion": "bends SO₄ groups"}, {"frequency_cm-1": 603, "symmetry": "Au", "relative_intensity": 6, "raman_active": false, "kinetic_energy": "O 78%, S 22%", "motion": "bends SO₄ groups"}, {"frequency_cm-1": 606, "symmetry": "Ag", "relative_intensity": null, "raman_active": true, "kinetic_energy": "O 79%, S 21%", "motion": "bends SO₄ groups"}, {"frequency_cm-1": 612, "symmetry": "Ag", "relative_intensity": null, "raman_active": true, "kinetic_energy": "O 81%, S 19%", "motion": "bends SO₄ groups"}, {"frequency_cm-1": 617, "symmetry": "Ag", "relative_intensity": null, "raman_active": true, "kinetic_energy": "O 80%, S 20%", "motion": "bends SO₄ groups"}, {"frequency_cm-1": 634, "symmetry": "Au", "relative_intensity": 11, "raman_active": false, "kinetic_energy": "O 75%, S 25%", "motion": "bends SO₄ groups"}, {"frequency_cm-1": 640, "symmetry": "Ag", "relative_intensity": null, "raman_active": true, "kinetic_energy": "O 76%, S 24%", "motion": "bends SO₄ groups"}, {"frequency_cm-1": 649, "symmetry": "Au", "relative_intensity": 5, "raman_active": false, "kinetic_energy": "O 80%, S 20%", "motion": "bends SO₄ groups"}, {"frequency_cm-1": 652, "symmetry": "Ag", "relative_intensity": null, "raman_active": true, "kinetic_energy": "O 78%, S 22%", "motion": "bends SO₄ groups"}, {"frequency_cm-1": 980, "symmetry": "Au", "relative_intensity": 6, "raman_active": false, "kinetic_energy": "O 94%", "motion": "stretches S–O"}, {"frequency_cm-1": 984, "symmetry": "Au", "relative_intensity": 2, "raman_active": false, "kinetic_energy": "O 98%", "motion": "stretches S–O symmetrically"}, {"frequency_cm-1": 986, "symmetry": "Ag", "relative_intensity": null, "raman_active": true, "kinetic_energy": "O 99%", "motion": "stretches S–O symmetrically"}, {"frequency_cm-1": 993, "symmetry": "Ag", "relative_intensity": null, "raman_active": true, "kinetic_energy": "O 99%", "motion": "stretches S–O symmetrically"}, {"frequency_cm-1": 1045, "symmetry": "Au", "relative_intensity": 55, "raman_active": false, "kinetic_energy": "O 62%, S 38%", "motion": "stretches S–O antisymmetrically"}, {"frequency_cm-1": 1064, "symmetry": "Ag", "relative_intensity": null, "raman_active": true, "kinetic_energy": "O 57%, S 43%", "motion": "stretches S–O antisymmetrically"}, {"frequency_cm-1": 1070, "symmetry": "Au", "relative_intensity": 33, "raman_active": false, "kinetic_energy": "O 56%, S 44%", "motion": "stretches S–O antisymmetrically"}, {"frequency_cm-1": 1079, "symmetry": "Ag", "relative_intensity": null, "raman_active": true, "kinetic_energy": "O 56%, S 44%", "motion": "stretches S–O antisymmetrically"}, {"frequency_cm-1": 1095, "symmetry": "Au", "relative_intensity": 41, "raman_active": false, "kinetic_energy": "O 55%, S 45%", "motion": "stretches S–O antisymmetrically"}, {"frequency_cm-1": 1099, "symmetry": "Ag", "relative_intensity": null, "raman_active": true, "kinetic_energy": "O 55%, S 45%", "motion": "stretches S–O antisymmetrically"}, {"frequency_cm-1": 1108, "symmetry": "Au", "relative_intensity": 53, "raman_active": false, "kinetic_energy": "O 57%, S 43%", "motion": "stretches S–O antisymmetrically"}, {"frequency_cm-1": 1122, "symmetry": "Ag", "relative_intensity": null, "raman_active": true, "kinetic_energy": "O 57%, S 43%", "motion": "stretches S–O antisymmetrically"}, {"frequency_cm-1": 1140, "symmetry": "Ag", "relative_intensity": null, "raman_active": true, "kinetic_energy": "O 55%, S 44%", "motion": "stretches S–O antisymmetrically"}, {"frequency_cm-1": 1146, "symmetry": "Au", "relative_intensity": 100, "raman_active": false, "kinetic_energy": "O 56%, S 44%", "motion": "stretches S–O antisymmetrically"}, {"frequency_cm-1": 1148, "symmetry": "Ag", "relative_intensity": null, "raman_active": true, "kinetic_energy": "O 55%, S 45%", "motion": "stretches S–O antisymmetrically"}, {"frequency_cm-1": 1221, "symmetry": "Au", "relative_intensity": 0, "raman_active": false, "kinetic_energy": "O 55%, S 45%", "motion": "stretches S–O antisymmetrically"}]}, "structure": {"cell": {"a": 5.437, "b": 7.007, "c": 8.382, "alpha": 86.26, "beta": 88.03, "gamma": 88.44}, "sites": [["K", "2i", 0.248, 0.348, 0.1808], ["Np", "2i", 0.3183, 0.1801, 0.6969], ["S", "2i", 0.224, 0.6927, 0.547], ["S", "2i", 0.2409, 0.8276, 0.0707], ["O", "2i", 0.0152, 0.716, 0.1041], ["O", "2i", 0.0275, 0.2267, 0.4794], ["O", "2i", 0.2153, 0.549, 0.6825], ["O", "2i", 0.2312, 0.9255, 0.9108], ["O", "2i", 0.2694, 0.9612, 0.199], ["O", "2i", 0.3275, 0.6107, 0.4008], ["O", "2i", 0.3911, 0.8515, 0.5793], ["O", "2i", 0.4616, 0.6963, 0.0778]], "relaxed_in": "r²SCAN", "starting_structure": "a measured one from the Crystallography Open Database"}, "ground_state": {"method": "r²SCAN", "program": "dft", "energy_above_hull_meV_per_atom": 0, "magnetic_order": "ferromagnetic", "kind_of_order_is_decided_in_this_method": false}, "notes_on_the_results": {"notes": ["The Born charges, as means over directions and each element's atoms, are 1.28 for K, 4.22 for Np, 3.74 for S and −1.62 for O. A line's dipole needn't follow from the mean Born charges, since their principal values run from 2.48 to 4.43 for S and from −3.22 to −0.77 for O.", "The remaining notes are on the crystal's structure and ground state.", "The magnetic order is undecided, since the lowest states are too close to rank with confidence."]}, "run_times": {"this_property": ["r²SCAN finite-difference Γ-point phonons with their ground state (24 atoms, 48 k-points, spin-polarised): 93 min on 16 vCPUs (Intel Xeon).", "r²SCAN single point with Berry-phase polarisation, 73 runs (24 atoms, 96 k-points, spin-polarised): 2.1 to 9.4 min each on 16 vCPUs, summing to 6.2 h.", "HSE06 single point (24 atoms, 18 k-points, spin-polarised): 4.3 min on 16 vCPUs (AMD EPYC).", "HSE06 DFPT permittivity and Born charges with their ground state (24 atoms, 18 k-points, spin-polarised): 26 min on 32 vCPUs (AMD EPYC).", "Together these used 139 vCPU-hours."]}}